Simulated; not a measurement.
{"material": "amorphous SiO₂/largely crystalline HfO₂ with an oxide layer of 75% Be and 25% Y", "family": "dipole layers between amorphous silica and largely crystalline hafnia", "design": {"dopant": "Be", "codopant": "Y", "share": 25}, "added_cations_1e14_per_cm2": {"Be": 5.44, "Y": 1.81}, "method": "Learned potentials made this structure. NEP89 quenched the two films, and PET-MAD relaxed them, and then, with every mass set to 25 u, melted the middle of the stack at 5000 K, held it at 3200 K for 4.5 ps, cooled it to 1400 K in 9 ps and then to 100 K, and relaxed it. r²SCAN at 500 eV (PAW, Γ point, dipole correction) then relaxed it for up to 12 steps, towards 0.12 eV/Å. Atoms tagged 0 stayed where the potentials put them, and those tagged 2 moved as one body. The undoped stacks' and crystalline oxides' values were calculated beforehand in the DFT code, with the same PAW files. A threshold shift is the vacuum step of a blank, which is the same stack with a layer of HfO₂, less this stack's.", "check_against_measurements": "This method missed its check: for six elements, differences between mean shifts were 0.32 V off, where 0.25 was allowed and predicting no change gives 0.44. That supports a large change's direction, and not its size. The other quantities are unchecked. No measured shift was compared for Be. Measured with Y alone, in other stacks: −0.14 V for 0.1 nm of its oxide, and −0.22 V for 0.7 nm (Zheng et al., IEEE Transactions on Electron Devices, 2022).", "limits": "There is no silicon channel, gate metal or fixed charge, and the layer was put at the interface by hand. The potentials have no explicit long-range electrostatics. PET-MAD's energies favour large dipoles more than r²SCAN's do, so it probably exaggerates differences between layers. The slab's free faces can set its gap. The melt's height is fixed by an assumed volume for each oxide, which the added thickness mostly repeats.", "note": "This is one small glass. Its step scatters from glass to glass by 0.6 to 1.2 V, depending on the layer, so only the mean of many is a prediction. A state's shares are as the DFT code divides it among the atoms, and another division would give other shares.", "zero_of_the_shifts": "The blank only adds HfO₂ to HfO₂, which should shift nothing, yet its vacuum step lies 0.26 ± 0.05 V from that of the stack with no layer, for an unknown cause. So the zero of these shifts is unsure by about that much, and those from the blank were mostly more negative than the measured ones. This layer's mean shift is negative from the blank and positive from the stack with no layer, so the calculation doesn't show which way it moves a threshold.", "threshold_shift_of_all_cells_V": {"mean": -0.084, "standard_error": 0.073, "cells": 128, "mean_from_the_stack_with_no_layer": 0.18}, "r2SCAN": {"vacuum_step_hafnia_less_silica_eV": -1.241, "slab_gap_eV": 4.4, "highest_filled_state_shares": {"O": 0.94, "Si": 0.01, "Hf": 0.03, "Be": 0.02, "Y": 0.0}, "lowest_empty_state_shares": {"O": 0.39, "Si": 0.0, "Hf": 0.61, "Be": 0.0, "Y": 0.0}, "threshold_shift_V": 0.243, "largest_force_left_eV_per_angstrom": 0.071, "dopants": {"Be": {"effective_coordination_number": 3.18, "oxygen_bond_angstrom": 1.576, "share_of_its_oxygens_on_Si": 0.38, "share_of_its_oxygens_on_Hf": 0.69}, "Y": {"effective_coordination_number": 5.03, "oxygen_bond_angstrom": 2.281, "share_of_its_oxygens_on_Si": 0.42, "share_of_its_oxygens_on_Hf": 0.67}}, "Si_O_Si_bridges": 42, "oxygens_on_one_Si": 12, "O_O_bonds": 0}, "structure_from_the_learned_potentials": {"cell_angstrom": [10.5, 10.5, 28.0], "elements": "O O Si Si Si Si O Si O O O Si O O O O O O O O Si Si Si Si O O O O O O O Si O O O O O O Si O Si O O O Si Si Si Si O O Si Si Si O O O Si O O O O O O Si Si Si O O O O O O Hf O O O Hf O Hf O O Hf Hf O Hf O O O O Hf O Hf Hf O O O O O O O O O O O O O O O O Hf O O Hf Hf O Hf O O O O Hf Hf Hf O Hf Hf Hf Hf O O O O O O Hf O O O O Hf Hf O O Hf Be O O O Y Be Be O O O Y Be O O Be O Be", "tags": "01000011111001110101001001000010001001101101101111101111101100010011000011211122222122212221112211222121211111121222211212121221121122211211212111111111111111111", "positions_angstrom": [[1.488, 1.186, 6.917], [3.596, 1.272, 10.102], [5.208, 3.607, 6.261], [2.001, 6.512, 8.482], [0.108, 1.765, 7.612], [2.524, 10.424, 6.691], [8.458, 2.705, 11.324], [7.993, 1.155, 11.584], [3.618, 8.95, 14.446], [3.141, 2.711, 12.522], [8.926, 5.228, 11.53], [10.142, 4.735, 7.912], [2.964, 9.984, 8.21], [7.271, 8.465, 10.602], [3.587, 0.2, 12.476], [7.209, 0.874, 12.96], [0.076, 7.246, 5.118], [7.527, 8.226, 13.106], [6.92, 10.474, 6.13], [5.62, 0.399, 19.023], [5.449, 0.636, 6.464], [6.545, 5.991, 6.403], [4.87, 5.367, 11.655], [3.738, 6.014, 6.126], [5.057, 3.62, 7.878], [6.833, 4.115, 9.917], [7.717, 6.801, 5.647], [5.443, 2.107, 5.784], [2.614, 6.814, 5.294], [1.752, 9.341, 5.759], [2.431, 7.351, 9.773], [5.653, 4.68, 8.941], [9.348, 0.839, 7.102], [1.266, 7.563, 7.486], [5.178, 9.5, 9.728], [9.539, 5.99, 7.091], [3.376, 6.123, 7.711], [0.339, 6.984, 11.034], [10.23, 5.972, 12.136], [9.103, 8.836, 6.232], [3.656, 9.131, 12.872], [0.194, 1.437, 9.222], [10.342, 3.314, 7.131], [9.432, 0.355, 11.436], [8.335, 4.098, 10.494], [9.23, 7.217, 6.047], [2.984, 1.395, 11.612], [6.479, 7.934, 11.906], [4.544, 5.109, 10.056], [9.242, 4.284, 9.169], [0.279, 0.503, 10.564], [4.172, 0.146, 9.089], [1.492, 8.11, 10.844], [6.128, 6.393, 11.697], [0.778, 4.919, 12.889], [0.859, 9.511, 10.284], [7.142, 5.646, 15.422], [7.96, 9.428, 8.327], [1.334, 1.305, 11.565], [7.152, 0.63, 10.283], [6.523, 4.466, 5.835], [3.907, 4.44, 5.698], [3.986, 0.092, 5.944], [6.862, 9.672, 9.61], [1.427, 7.761, 5.869], [8.323, 10.082, 6.9], [5.5, 4.051, 12.4], [2.368, 8.457, 12.137], [5.176, 6.732, 5.936], [1.083, 5.178, 8.522], [6.45, 5.825, 8.054], [5.37, 0.556, 8.083], [7.688, 1.744, 18.744], [2.155, 5.536, 19.231], [7.458, 4.21, 21.06], [9.226, 5.541, 19.262], [4.605, 3.298, 13.934], [9.404, 2.597, 18.488], [7.458, 7.991, 22.439], [0.463, 6.744, 20.858], [3.958, 4.216, 21.07], [5.709, 5.326, 21.343], [3.956, 7.994, 22.445], [6.4, 3.206, 18.724], [5.708, 0.082, 21.352], [0.458, 4.215, 21.069], [9.208, 1.445, 22.832], [1.904, 6.58, 14.621], [2.207, 1.45, 22.839], [3.958, 2.746, 22.463], [5.708, 1.447, 22.829], [0.51, 6.827, 18.761], [7.741, 6.749, 18.782], [9.387, 8.036, 18.978], [2.208, 9.142, 22.876], [2.208, 3.894, 22.882], [7.536, 0.78, 16.955], [0.059, 6.479, 16.888], [9.204, 3.89, 22.881], [0.461, 9.469, 21.059], [3.95, 1.496, 20.876], [5.976, 4.446, 15.397], [2.206, 6.699, 22.823], [4.079, 0.392, 16.892], [7.456, 1.492, 20.874], [9.075, 0.135, 19.262], [7.288, 5.684, 17.086], [5.102, 1.462, 14.594], [3.741, 5.546, 17.142], [5.593, 4.499, 17.557], [6.38, 7.049, 15.061], [3.946, 6.745, 20.859], [5.805, 9.774, 17.14], [0.46, 7.992, 22.444], [5.71, 9.138, 22.871], [2.208, 0.088, 21.357], [7.458, 9.465, 21.053], [2.226, 0.345, 19.253], [9.917, 1.384, 14.381], [3.956, 9.469, 21.06], [9.097, 0.227, 15.677], [0.458, 2.745, 22.464], [3.78, 1.426, 18.627], [9.209, 6.695, 22.811], [0.414, 1.303, 18.614], [9.208, 5.326, 21.343], [2.208, 5.332, 21.348], [3.652, 6.922, 18.744], [5.683, 5.873, 19.132], [5.711, 3.892, 22.882], [4.664, 8.095, 17.301], [0.737, 4.006, 15.549], [5.706, 6.698, 22.81], [0.46, 1.497, 20.877], [7.458, 2.743, 22.46], [3.302, 4.597, 14.667], [2.709, 2.161, 15.236], [9.207, 9.135, 22.869], [3.595, 5.898, 12.487], [0.064, 5.862, 15.092], [9.21, 0.082, 21.352], [7.263, 8.706, 18.112], [7.456, 6.738, 20.856], [2.495, 3.8, 16.547], [8.951, 8.125, 13.658], [9.923, 7.016, 13.36], [8.562, 5.346, 14.812], [5.107, 8.658, 12.334], [0.994, 2.652, 13.793], [6.234, 0.501, 14.104], [7.117, 8.467, 14.663], [0.006, 0.235, 16.996], [4.266, 2.987, 17.295], [2.081, 8.034, 18.562], [3.973, 7.055, 15.333], [3.864, 1.138, 15.543], [6.388, 9.783, 15.133], [1.906, 2.581, 18.059], [8.606, 9.278, 18.708], [8.836, 8.84, 15.011], [2.442, 5.576, 13.506]]}, "structure_after_r2SCAN": {"cell_angstrom": [10.5, 10.5, 28.0], "elements": "O O Si Si Si Si O Si O O O Si O O O O O O O O Si Si Si Si O O O O O O O Si O O O O O O Si O Si O O O Si Si Si Si O O Si Si Si O O O Si O O O O O O Si Si Si O O O O O O Hf O O O Hf O Hf O O Hf Hf O Hf O O O O Hf O Hf Hf O O O O O O O O O O O O O O O O Hf O O Hf Hf O Hf O O O O Hf Hf Hf O Hf Hf Hf Hf O O O O O O Hf O O O O Hf Hf O O Hf Be O O O Y Be Be O O O Y Be O O Be O Be", "tags": "01000011111001110101001001000010001001101101101111101111101100010011000011211122222122212221112211222121211111121222211212121221121122211211212111111111111111111", "positions_angstrom": [[1.488, 1.186, 6.917], [3.599, 1.278, 10.089], [5.208, 3.607, 6.261], [2.001, 6.512, 8.482], [0.108, 1.765, 7.612], [2.524, 10.424, 6.691], [8.454, 2.659, 11.299], [7.996, 1.108, 11.573], [3.587, 8.892, 14.4], [3.107, 2.675, 12.492], [8.916, 5.181, 11.506], [10.142, 4.735, 7.912], [2.964, 9.984, 8.21], [7.238, 8.409, 10.548], [3.595, 0.164, 12.438], [7.239, 0.81, 12.959], [0.076, 7.246, 5.118], [7.508, 8.193, 13.041], [6.92, 10.474, 6.13], [5.584, 0.283, 18.951], [5.449, 0.636, 6.464], [6.545, 5.991, 6.403], [4.836, 5.344, 11.636], [3.738, 6.014, 6.126], [5.057, 3.62, 7.878], [6.823, 4.079, 9.904], [7.717, 6.801, 5.647], [5.443, 2.107, 5.784], [2.614, 6.814, 5.294], [1.752, 9.341, 5.759], [2.443, 7.339, 9.773], [5.653, 4.68, 8.941], [9.348, 0.839, 7.102], [1.266, 7.563, 7.486], [5.162, 9.486, 9.715], [9.539, 5.99, 7.091], [3.376, 6.123, 7.711], [0.316, 6.954, 10.977], [10.23, 5.926, 12.076], [9.103, 8.836, 6.232], [3.628, 9.093, 12.831], [0.19, 1.434, 9.219], [10.342, 3.314, 7.131], [9.423, 0.3, 11.397], [8.326, 4.053, 10.474], [9.23, 7.217, 6.047], [2.97, 1.358, 11.591], [6.448, 7.889, 11.857], [4.525, 5.1, 10.036], [9.235, 4.265, 9.155], [0.267, 0.461, 10.528], [4.172, 0.146, 9.089], [1.461, 8.093, 10.807], [6.115, 6.342, 11.677], [0.79, 4.877, 12.812], [0.824, 9.471, 10.205], [7.111, 5.57, 15.337], [7.96, 9.428, 8.327], [1.326, 1.223, 11.544], [7.129, 0.594, 10.288], [6.523, 4.466, 5.835], [3.907, 4.44, 5.698], [3.986, 0.092, 5.944], [6.845, 9.648, 9.593], [1.427, 7.761, 5.869], [8.323, 10.082, 6.9], [5.443, 4.014, 12.367], [2.309, 8.464, 12.11], [5.176, 6.732, 5.936], [1.083, 5.178, 8.522], [6.45, 5.825, 8.054], [5.37, 0.556, 8.083], [7.685, 1.635, 18.663], [2.129, 5.416, 19.127], [7.424, 4.097, 20.977], [9.194, 5.443, 19.175], [4.583, 3.248, 13.909], [9.396, 2.485, 18.433], [7.425, 7.878, 22.356], [0.429, 6.631, 20.775], [3.924, 4.103, 20.987], [5.675, 5.214, 21.261], [3.922, 7.881, 22.362], [6.424, 3.112, 18.596], [5.675, -0.03, 21.269], [0.424, 4.102, 20.987], [9.174, 1.332, 22.749], [1.866, 6.522, 14.562], [2.173, 1.337, 22.756], [3.924, 2.633, 22.38], [5.674, 1.334, 22.747], [0.489, 6.73, 18.686], [7.72, 6.66, 18.709], [9.376, 7.939, 18.901], [2.174, 9.029, 22.793], [2.174, 3.782, 22.8], [7.525, 0.68, 16.872], [0.025, 6.413, 16.812], [9.171, 3.777, 22.798], [0.427, 9.356, 20.977], [3.917, 1.384, 20.794], [5.959, 4.355, 15.324], [2.173, 6.587, 22.74], [4.068, 0.321, 16.818], [7.423, 1.379, 20.791], [9.049, 0.019, 19.185], [7.245, 5.639, 16.994], [5.106, 1.408, 14.551], [3.721, 5.472, 17.055], [5.577, 4.412, 17.48], [6.345, 6.964, 14.956], [3.912, 6.632, 20.776], [5.778, 9.676, 17.078], [0.426, 7.879, 22.361], [5.676, 9.025, 22.788], [2.174, -0.025, 21.274], [7.424, 9.352, 20.97], [2.199, 0.239, 19.175], [9.926, 1.303, 14.327], [3.923, 9.356, 20.977], [9.084, 0.132, 15.599], [0.424, 2.632, 22.381], [3.745, 1.327, 18.547], [9.176, 6.582, 22.728], [0.393, 1.175, 18.531], [9.174, 5.213, 21.26], [2.174, 5.219, 21.265], [3.632, 6.819, 18.665], [5.652, 5.751, 19.064], [5.677, 3.779, 22.799], [4.648, 8.0, 17.242], [0.72, 3.953, 15.484], [5.672, 6.585, 22.727], [0.426, 1.384, 20.794], [7.424, 2.63, 22.377], [3.266, 4.54, 14.612], [2.723, 2.116, 15.193], [9.173, 9.022, 22.786], [3.567, 5.896, 12.462], [0.034, 5.799, 15.027], [9.176, -0.031, 21.27], [7.244, 8.612, 18.041], [7.423, 6.626, 20.773], [2.459, 3.746, 16.52], [8.926, 8.059, 13.6], [9.905, 6.96, 13.298], [8.532, 5.261, 14.732], [5.068, 8.601, 12.278], [0.993, 2.579, 13.76], [6.229, 0.438, 14.075], [7.089, 8.388, 14.6], [-0.018, 0.108, 16.915], [4.218, 2.931, 17.278], [2.063, 7.925, 18.493], [3.931, 6.977, 15.249], [3.869, 1.086, 15.485], [6.351, 9.693, 15.065], [1.862, 2.455, 17.96], [8.586, 9.169, 18.624], [8.804, 8.732, 14.97], [2.4, 5.508, 13.45]]}, "run_times": ["melt and quench of 2 cells with the learned potential PET-MAD, 64 runs (161 atoms): 2,073 to 7,025 s each on 4 vCPUs (AMD EPYC, Intel Xeon).", "r²SCAN relaxation, 128 runs (161 atoms): 112 to 794 s each on 16 vCPUs (AMD EPYC, Intel Xeon).", "HSE06 single point, 4 runs (161 atoms): 350 to 705 s each on 16 vCPUs (AMD EPYC, Intel Xeon)."]}